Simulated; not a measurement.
{"film": "amorphous Ga–Zn oxide (Ga:Zn = 5:1)", "defect": "an oxygen vacancy", "series": "Oxygen vacancies in amorphous Ga–Zn oxide (Ga:Zn = 5:1), from site to site", "method": "Plane-wave PAW DFT in our DFT code, at the one k-point (¼, ¼, ¼) and at the film's own fixed lattice. r²SCAN found the structures, with the middle of a smooth cutoff at 330 eV in the searches and then at 540 eV. HSE06, DD-PBE0 and HISS are single points at those structures, at 510 eV. DD-PBE0 has 1/ε∞ = 0.309 of exact exchange, by the film's calculated ε∞, and HISS is a double range-separated hybrid. An even number of electrons was relaxed without spin, and then tested for a lower magnetic state in r²SCAN, but in the hybrids only at saddles with a narrow gap. \"HSE06, relaxed\" is no single point, but has each structure converged again in HSE06. At each charge DFT relaxed starting structures about the site, and for a full shell that stayed there a learned potential proposed more. The lowest form at the site was taken, which needn't be the lowest in the cell. Where hops were searched, it then settled, step by step, into any lower minimum that it reaches with its electrons kept, either over less than 0.2 eV or, if that minimum is no hop away, by a way no higher than its lowest hop. Values are for the settled form unless they say otherwise. A vacancy lies at that O site of the perfect film which is left over when all O are matched to those by the least movement, so it can move while trapped electrons stay on some of the same metals. An ionised one often settles at another site, and its main level then includes that move. Annealing, which wasn't done, would let an ionised one find lower sites and the glass close up further about it, and so raise its levels. A formation energy has the Fermi level at the conduction edge, counts O from ½O₂ and H from ½H₂ at rest, and has Kumagai and Oba's correction for a charge's images. A level (q/q′) is the Fermi level at which those charges tie. Levels are counted from the same method's conduction edge in the perfect cell, with its atoms at rest, so a negative one is in the gap and a positive one in the band. That edge is at Γ, from a 2×2×2 mesh. Electrons that spread over more than a quarter of the atoms are the band's, and give no value. Atoms' shares and charges, lengths and harmonic wavenumbers are r²SCAN's. A free energy adds the ideal gas and three modes for each atom that comes or goes, and no other change in the film's vibrations or edges. To see whether the glass itself had relaxed, each full shell's form was undone, with any missing O put back in the best of up to 25 holes. A form one hop away wasn't, and may include such a gain. It's the end of one of the lowest few hops, and others may end lower. In, Ga and Zn count as bonded to O within 2.65, 2.35 and 2.5 Å, and to H within 2.45, 2.2 and 2.25. A bond to O is broken or made if it passes that by 0.15 Å on both sides. Coordinates are in Å from the O, the vacant site, the H or the middle of two H.", "film's_making": "The film is modelled by 8 cubic, periodic and stoichiometric cells of 174 atoms, with no surface and no hydrogen of their own. A learned potential cooled each from a melt, at 10 K/ps from 1,900 to 700 K, at no pressure. r²SCAN relaxed the cells to zero pressure, though a cube keeps a shear stress of about 1 GPa, and aged them: it put a vacancy (neutral, and +2) or a proton at each O, or a hydride beside each metal atom, relaxed, undid that and relaxed again, and kept any form that was over 0.04 eV lower with no O–O or metal–metal bond. A wider search can still find lower ones. A sputtered or ALD film isn't made so, and its structure may differ.", "known_errors": "At 34 sites r²SCAN's search was repeated with twice the effort and another seed. Of their 60 forms, 49 kept their energy within 0.05 eV. Seven came out lower, by up to 0.4 eV (about 30% of r²SCAN's gap), and four higher, by up to 0.75. Forms in five compositions were relaxed again in cells eight times as large, in r²SCAN at the lower cutoff and with no new search. Some bare vacancies then gave their electrons to the band, and fell by 0.4 to 1.5 eV (30% of r²SCAN's gap or more), so the small cell can hold forms that a film wouldn't. They were all three neutral ones whose filled level lay within 0.3 eV of the conduction edge, three of 13 from there to 0.7, and seven of nine at +1 within 0.6, but none of 13 deeper forms. With electrons kept at the defect, 39 levels moved by 0.05 eV (root mean square; 4% of that gap), and 81 formation energies by 0.06, but 20 others, in which more than five atoms move over 0.5 Å, by 0.18 (15%). At the same structures, 16 r²SCAN levels differed in VASP by 0.04 eV, and 40 formation energies by 0.07 (root mean squares; 3 and 5% of the gap). From each method's conduction edge, 29 levels lay on average 0.57 eV higher in r²SCAN than in the RPA with G₀W₀'s edge, and 0.40 higher in HSE06 (19 and 14% of G₀W₀'s gap). DD-PBE0's and HISS's differed from the RPA's by 2 and 5% of it (root mean squares), though their gaps are 17% wider. Where the ionised vacancy barely stays at its site, how far it settles depends on the search. ", "lab_check": "We found no measured thermodynamic level or formation energy of this defect in an amorphous film, so those and their trends with composition are unchecked. In crystalline ZnO, each method makes the vacancy deep, with no stable +1 charge, as is observed. Its filled level's depth there was 32% (1.0 eV) less than its absorption peak's energy in HSE06, which misses our bar of 0.8 eV, and 9 to 11% less in DD-PBE0 and HISS. With no bar set, 53 neutral vacancies' filled levels in amorphous InGaZnO₄ were compared with the mean optical depths of states in two sorts of transistor, which were put down to vacancies only by comparison with DFT. On average HSE06's were 17 and 31% too shallow, DD-PBE0's 36 and 13% too deep, and HISS's within 15%. HSE06's gap of amorphous InGaZnO₄ is 21% under measured ones, and DD-PBE0's and HISS's are 8 to 9% over.", "cell": {"atoms": "Ga60 Zn12 O102", "side_Å": 12.77, "film's_density_g/cm³": 5.2}, "site": "cell 1, site 151 (Ga2Zn2), an O that was chosen at random, apart from its cell's others", "that_O_in_the_perfect_film": {"its_metals_(and_how_many_O_each_has)": "Ga at 1.90 Å (5 O), Ga at 1.92 Å (5 O), Zn at 2.01 Å (4 O), Zn at 2.12 Å (5 O)", "Bader_charge_e": -1.32, "electron's_potential_energy_over_the_mean_at_O_eV": -0.09, "atoms_within_3.5_Å_xyz": "O 0.00 0.00 0.00; Ga -1.84 -0.17 0.46; Ga -0.09 -0.67 -1.80; Zn 1.41 -0.28 1.41; Zn -0.01 2.05 0.54; O -1.97 -0.78 -1.44; O -1.23 1.23 2.02; O 1.60 0.12 -2.32; O -0.34 2.44 -1.39; O 1.32 1.63 1.91; O 0.55 -2.42 -1.61; O -2.14 -2.00 0.72; Ga 1.12 1.89 -2.39; O 2.34 -1.90 1.25; Ga 1.79 -2.77 -0.26; O -3.22 1.03 0.55; O 0.90 -0.59 3.32"}, "cell's_gap_eV": {"r²SCAN": 2.16, "HSE06": 3.38, "DD-PBE0": 4.69, "HISS": 4.34, "HSE06, relaxed": 3.43}, "calculated_static_permittivity_in_the_correction": 11.0, "charges": [{"charge": "+2", "starting_structures": "28, of which 1 went to another place or bonding", "has_settled_at_another_O_site": {"its_metals_(and_how_many_O_each_has)": "Ga at 1.91 Å (5 O), Ga at 1.92 Å (5 O), Ga at 2.00 Å (5 O), Ga at 2.13 Å (5 O)", "Bader_charge_e": -1.34, "electron's_potential_energy_over_the_mean_at_O_eV": 0.07}, "from_the_chosen_site_Å": 2.56, "film's_change": {"furthest_move": "O by 2.43 Å", "move_over_0.5_Å": "4 O and 1 Zn", "bonds_broken": "2 Ga–O and 2 Zn–O", "bonds_made": "1 Ga–O and 3 Zn–O"}, "atoms_within_3.5_Å_xyz": "Ga -0.75 0.42 -1.79; O -1.01 1.45 1.06; O -1.60 -1.02 -0.85; Ga 2.08 0.15 -0.25; O 1.14 0.62 -1.78; O -0.05 -1.18 2.00; Ga -1.06 -1.98 0.66; Ga 0.04 0.69 2.27; O 1.82 0.75 1.46; O 2.54 -1.63 -0.15; O -1.23 2.19 -1.82; O -0.16 -3.45 -0.04", "formation_energy_eV": {"r²SCAN": 4.05, "HSE06": 4.38, "DD-PBE0": 5.55, "HISS": 5.41, "HSE06, relaxed": 4.42}, "of_which_the_images'_correction_in_r²SCAN_eV": 0.45, "formation_energy_at_the_chosen_site,_before_it_settles_eV": {"r²SCAN": 5.2, "HSE06": 5.59, "DD-PBE0": 6.8, "HISS": 6.73, "HSE06, relaxed": 5.62}}, {"charge": "+1", "starting_structures": "4, of which 1 gave electrons to the conduction band", "trapped_electrons": {"of_the_highest_filled_level": "Ga with 3 O has 31% (and gains 0.51 e), Zn with 3 O has 10% (and gains 0.14 e)", "closest_of_those_metals": "Ga–Zn at 3.19 Å, against 3.39 in the perfect film"}, "film's_change": {"furthest_move": "O by 0.83 Å", "move_over_0.5_Å": "2 O", "bonds_broken": "3 Ga–O and 1 Zn–O"}, "trapped_electrons'_Kohn–Sham_level_eV": {"r²SCAN": -1.21, "HSE06": -1.91, "DD-PBE0": -3.07, "HISS": -2.55, "HSE06, relaxed": -1.89}, "formation_energy_eV": {"r²SCAN": 5.01, "HSE06": 5.1, "DD-PBE0": 5.73, "HISS": 5.74, "HSE06, relaxed": 5.11}, "of_which_the_images'_correction_in_r²SCAN_eV": 0.13}, {"charge": "0", "starting_structures": "35", "trapped_electrons": {"of_the_highest_filled_level": "Ga with 3 O has 24% (and gains 0.81 e), Zn with 3 O has 17% (and gains 0.37 e)", "closest_of_those_metals": "Ga–Zn at 2.54 Å, against 3.39 in the perfect film"}, "film's_change": {"furthest_move": "O by 0.90 Å", "move_over_0.5_Å": "2 O and 1 Zn", "bonds_broken": "3 Ga–O and 1 Zn–O"}, "atoms_within_3.5_Å_xyz": "Zn 0.80 -0.29 1.31; Ga -1.56 -0.23 0.35; Zn -0.04 2.13 0.58; O -1.68 -0.46 -1.53; Ga -0.03 -0.81 -2.19; O 1.66 1.49 1.09; O -0.35 2.37 -1.40; O 1.59 0.09 -2.30; O 2.06 -1.74 1.16; O -2.15 -2.06 0.53; O 0.55 -2.49 -1.71; O -0.97 1.97 2.32; O -2.95 1.07 0.60; Ga 1.14 1.89 -2.36; Ga 1.74 -2.77 -0.29; O 0.77 -0.34 3.30", "trapped_electrons'_Kohn–Sham_level_eV": {"r²SCAN": -1.29, "HSE06": -2.05, "DD-PBE0": -3.21, "HISS": -2.68, "HSE06, relaxed": -2.02}, "formation_energy_eV": {"r²SCAN": 4.11, "HSE06": 3.89, "DD-PBE0": 3.99, "HISS": 4.15, "HSE06, relaxed": 3.89}, "a_lower_form_one_hop_away": {"hop": "the vacancy moves", "barrier_in_r²SCAN_eV": 1.32, "formation_energy_eV": {"r²SCAN": 3.75, "HSE06": 3.58, "DD-PBE0": 3.7, "HISS": 3.97, "HSE06, relaxed": 3.57}}}], "level_(+2/0)_from_the_conduction_edge_eV": {"r²SCAN": 0.03, "HSE06": -0.24, "DD-PBE0": -0.78, "HISS": -0.63, "HSE06, relaxed": -0.26}, "that_level_with_the_lower_forms_one_hop_away_eV": {"r²SCAN": -0.15, "HSE06": -0.4, "DD-PBE0": -0.92, "HISS": -0.72, "HSE06, relaxed": -0.43}, "stable_charge_at_the_conduction_edge,_before_any_hop": {"r²SCAN": "+2", "HSE06": "0", "DD-PBE0": "0", "HISS": "0", "HSE06, relaxed": "0"}, "those_methods_agree_on_it": false, "levels_with_every_charge_at_the_chosen_site_eV": {"(+2/0)": {"r²SCAN": -0.55, "HSE06": -0.85, "DD-PBE0": -1.41, "HISS": -1.29, "HSE06, relaxed": -0.86}, "(+2/+1)": {"r²SCAN": -0.19, "HSE06": -0.5, "DD-PBE0": -1.08, "HISS": -0.99, "HSE06, relaxed": -0.51}, "(+1/0)": {"r²SCAN": -0.9, "HSE06": -1.2, "DD-PBE0": -1.74, "HISS": -1.59, "HSE06, relaxed": -1.22}}, "correlation_energy_U_there,_the_second_electron's_level_less_the_first's_eV": {"r²SCAN": -0.71, "HSE06": -0.71, "DD-PBE0": -0.66, "HISS": -0.59, "HSE06, relaxed": -0.72}, "notes": ["In r²SCAN, the other charge is the stable one after that hop."], "note_on_the_runs": "A run of rough relaxations has up to four, with the time of all and the steps of the longest.", "run_times": ["rough r²SCAN relaxations of a search, in our DFT code, 43 runs (173 to 174 atoms): 63 to 1,006 s each on 4 vCPUs (AMD EPYC, Intel Xeon).", "relaxations with a learned potential, and not DFT, 2 runs (173 atoms): 7 to 11 s each on one shared H100.", "r²SCAN relaxation and single point, in our DFT code, 6 runs (173 to 174 atoms): 157 to 493 s each on 8 vCPUs (AMD EPYC, AMD EPYC 9755, Intel Xeon).", "single points in HSE06, DD-PBE0, HISS, with the search for lower states, in our DFT code, 5 runs (173 to 174 atoms): 37 to 113 s each on one H100.", "HSE06 relaxation and single point, in our DFT code, 5 runs (173 to 174 atoms): 21 to 64 s each on one H100.", "the molecule O₂ in each method, in our DFT code (2 atoms): 44 s on one H200.", "r²SCAN force constants by finite differences, in our DFT code (174 atoms): 147 s on 8 vCPUs (AMD EPYC).", "single points in r²SCAN, HSE06, DD-PBE0, HISS, with the search for lower states, in our DFT code (174 atoms): 123 s on one H100.", "single points in HSE06, with the search for lower states, in our DFT code (174 atoms): 44 s on one H100."]}